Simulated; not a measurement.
{"formula": "In8Bi", "space_group": "I4/mmm", "property": "electric field gradients and quadrupole couplings", "method": {"name": "r²SCAN", "program": "dft", "known_error": "In our tests on 74 crystals, 83 quadrupole couplings of various elements lay typically 10% from the measured ones, and within 25% four times in five, though small ones can be far off."}, "notes": ["The gradients are for atoms at rest. Vzz is the tensor's principal value of largest size. A coupling is the size of eQVzz/h, for the isotope's tabulated quadrupole moment Q (Stone, IAEA, INDC(NDS)-0833, 2021, and for Bi arXiv:2503.19488). A site's number counts its element's sites in the structure's order. The gradients are calculated with harder PAW data than usual, which can change the gradients at elements other than Bi by about a tenth.", "Spin–orbit coupling is left out, which can move the gradients at and beside In and Bi. In our tests it moved some heavy elements' by next to nothing, and Bi's in Bi₂Se₃ by over half."], "caution": "Some of these results are doubtful; see the notes after them.", "structure": {"cell": {"a": 9.547, "c": 5.398}, "sites": [["In", "8h", 0.333, 0.333, 0], ["In", "8i", 0.3377, 0, 0], ["Bi", "2a", 0, 0, 0]], "relaxed_in": "r²SCAN", "starting_structure": "a calculated one from the Alexandria database"}, "values": {"sites": {"In1": {"Vzz_1e21_V_per_m2": 6.96, "asymmetry": 0.28, "isotope": "115In", "quadrupole_coupling_size_MHz": 130, "highest_NQR_line_MHz": 21.5}, "In2": {"Vzz_1e21_V_per_m2": 6.09, "asymmetry": 0.07, "isotope": "115In", "quadrupole_coupling_size_MHz": 114, "highest_NQR_line_MHz": 18.9}, "Bi": {"Vzz_1e21_V_per_m2": 11.9, "asymmetry": 0.0, "Vzz_axis": "along c", "isotope": "209Bi", "quadrupole_coupling_size_MHz": 121, "highest_NQR_line_MHz": 20.2}}}, "ground_state": {"method": "r²SCAN", "program": "dft", "energy_above_hull_meV_per_atom": 43, "magnetic_order": "none"}, "notes_on_the_results": {"notes": ["At Bi, a coarser mesh of k-points changes the gradient by 8%.", "By Löwdin's projections, Bi's p orbital along the axis of Vzz holds 0.97 electrons, and the two across it 1.00 each on average. These counts move charge from anions to cations, so they compare only between sites with like neighbours, and to about 0.03 electron. In our tests an imbalance of under 0.2 electron followed the gradient poorly.", "At In1 and In2, a coarser mesh of k-points may change the gradient by up to a quarter, or by 0.04 × 10²¹ V/m² where it is small."]}, "run_times": {"this_property": ["r²SCAN single point with electric field gradients (9 atoms, 2,048 k-points, 800 eV cutoff): 48 s on 16 vCPUs (AMD EPYC).", "r²SCAN single point with electric field gradients (9 atoms, 768 k-points, 800 eV cutoff): 76 s on 4 vCPUs (AMD EPYC).", "r²SCAN single point (9 atoms, 360 k-points): 19 s on 4 vCPUs (AMD EPYC).", "Together these used 19 vCPU-minutes."]}}